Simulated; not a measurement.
{"formula": "MgTiO3", "space_group": "I4/mcm", "property": "lattice thermal conductivity", "of": {"temperature_K": 300}, "method": {"name": "harmonic phonons by finite displacements in r²SCAN", "program": "Our DFT code for the forces and phonopy 4.13 for the interpolation, with our own scripts for the force constants and sums", "known_error": "In our tests of r²SCAN, 11 of 136 crystals with a measured structure had an imaginary mode, and in 7 crystals whose lowest mode was at 20i to 73i cm⁻¹, VASP's lay within 9 cm⁻¹ of it."}, "notes": ["The remaining notes are on the crystal's structure and ground state.", "The gap in r²SCAN is typically 20 to 30% too narrow, by our tests."], "caution": "The crystal's structure or ground state is in some doubt; see the notes after the results.", "structure": {"cell": {"a": 5.263, "c": 7.495}, "sites": [["Mg", "4b", 0, 0.5, 0.25], ["Ti", "4c", 0, 0, 0], ["O", "4a", 0, 0, 0.25], ["O", "8h", 0.1677, 0.6677, 0]], "relaxed_in": "r²SCAN", "starting_structure": "a guess, made by putting other elements into another crystal's structure, and relaxing or resizing it with learned potentials"}, "values": {"conductivity_W_per_m_K": null}, "ground_state": {"method": "r²SCAN", "program": "our DFT code", "energy_above_hull_meV_per_atom": 271, "magnetic_order": "none"}, "notes_on_the_results": {"notes": ["No conductivity was calculated, since the Boltzmann equation needs every phonon to be real.", "There are imaginary modes at 4 of the 4 wavevectors that were calculated. The lowest calculated mode is 268i cm⁻¹ at Γ. It has 94% of its kinetic energy on O. O moves furthest. So the crystal would distort at 0 K.", "The remaining notes are on the crystal's structure and ground state.", "The crystal lies 271 meV per atom above another structure of this formula, a measured one (COD 9003758) in space group R-3."]}, "run_times": {"this_property": ["Our DFT code, r²SCAN single point, 9 runs (10 atoms, 6×6×6 k-mesh): 7 to 19 s each on 4 vCPUs (AMD EPYC), summing to 2.5 min.", "Our DFT code, r²SCAN single point, 17 runs (20 atoms, 108 k-points): 9 to 16 s each on 16 vCPUs (AMD EPYC), summing to 3.1 min.", "Our DFT code, r²SCAN DFPT permittivity and Born charges with their ground state (10 atoms, 5×5×5 k-mesh, further k-points of its own for the field's response): 22 s on 4 vCPUs (AMD EPYC).", "phonopy, phonon spectrum and thermal properties from given force constants (10 atoms): 4 s on 4 vCPUs (Intel Xeon).", "phonopy, phonon density of states from given force constants (10 atoms): 2 s on 4 vCPUs (Intel Xeon).", "Together these used 62 vCPU-minutes."]}}